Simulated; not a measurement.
{"formula": "SrY2Sn2", "space_group": "P4/mbm", "property": "band gap", "method": {"name": "HSE06, without phonons or spin–orbit coupling", "program": "dft", "known_error": "In our tests HSE06 closed several narrow gaps, of up to 0.3 eV, and an optical one of 0.75 eV. A zero can also be false where the real crystal has a lower symmetry."}, "caution": "The crystal's structure or ground state is in some doubt; see the notes after the results.", "values": {"band_gap_eV": 0.0}, "structure": {"cell": {"a": 8.294, "c": 4.46}, "sites": [["Y", "4g", 0.1738, 0.6738, 0], ["Sr", "2b", 0, 0, 0.5], ["Sn", "4h", 0.3771, 0.8771, 0.5]], "relaxed_in": "r²SCAN", "starting_structure": "a guess, made by putting other elements into a structure that a learned potential had relaxed, and scaling its cell"}, "ground_state": {"method": "r²SCAN", "program": "dft", "energy_above_hull_meV_per_atom": 202, "band_gap_eV": 0.0, "band_gap_with_spin_orbit_eV": 0.0, "magnetic_order": "antiferromagnetic"}, "notes_on_the_results": {"notes": ["The remaining notes are on the crystal's structure and ground state.", "Only some starts reach its moments, and DFT often gives such a metal moments that the real one lacks, so this one's may not be real.", "In its magnetic order, a distortion strains the crystal by up to 0.3%, which is averaged out in the structure that is given."]}, "run_times": {"this_property": ["HSE06 single point with band energies (10 atoms, 54 k-points, bands at 16 k-points, spin-polarised): 2.4 min on 16 vCPUs (AMD EPYC)."]}}